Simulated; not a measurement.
{"material": "amorphous Sb₂₄Se₇₆", "nominal_atomic_percent": {"Sb": 24.0, "Se": 76.0}, "how_its_cells_were_made": "A learned potential (a NEP) cooled 6 melts of about 100 atoms (starting temperature 1200 K) at 0.7 K/ps, under 0.3 GPa, and another, PET-MAD, annealed them. VASP, in r²SCAN+rVV10 without spin, then relaxed each glass's atoms and volume at 0 K. The melts were cooled under a load, which was chosen to bring six trial glasses near their measured densities. So fast a quench leaves more disorder than a real glass has, and the composition may really crystallise or unmix.", "cell": "Number 4 of 5. One cell's values scatter about the glass's.", "atoms_in_the_cell": {"Sb": 24, "Se": 76}, "structure": {"method": "A learned potential's quench, last relaxed in r²SCAN+rVV10 by our DFT code.", "cubic_cell_side_angstrom": 14.52, "positions_angstrom": {"Sb": [[10.34, 14.29, 12.84], [5.71, 12.54, 8.61], [10.72, 11.38, 9.27], [8.89, 13.1, 6.32], [6.85, 3.68, 2.92], [13.38, 5.81, 13.67], [8.82, 6.12, 0.59], [6.45, 0.63, 0.07], [4.18, 7.71, 10.13], [7.51, 9.0, 11.47], [9.02, 9.41, 4.75], [13.93, 0.33, 10.28], [1.47, 11.65, 0.02], [14.43, 10.89, 9.51], [5.45, 6.41, 14.04], [13.49, 9.57, 1.72], [2.9, 0.75, 6.82], [6.06, 1.9, 8.21], [1.97, 4.72, 11.99], [8.89, 2.9, 12.9], [13.15, 12.48, 5.94], [4.12, 4.81, 5.91], [11.19, 8.58, 12.45], [2.26, 9.73, 3.86]], "Se": [[12.44, 10.04, 7.86], [11.07, 5.99, 12.43], [11.19, 8.13, 5.36], [10.49, 6.27, 4.0], [0.15, 11.8, 2.3], [11.89, 4.42, 8.98], [11.47, 2.44, 7.79], [2.63, 2.29, 11.32], [7.99, 13.9, 8.65], [8.9, 2.06, 5.37], [14.1, 7.24, 8.75], [0.19, 13.41, 8.31], [9.92, 8.76, 10.16], [2.17, 4.6, 0.05], [1.47, 5.85, 8.64], [4.05, 11.7, 5.75], [1.91, 11.75, 11.1], [5.39, 11.28, 0.83], [2.31, 13.16, 5.17], [12.44, 13.57, 14.27], [13.63, 14.46, 4.2], [5.43, 5.37, 10.65], [5.87, 3.13, 0.57], [8.98, 8.94, 13.81], [11.31, 11.54, 14.43], [0.82, 9.2, 6.03], [6.36, 10.72, 2.88], [3.23, 13.88, 1.41], [6.62, 7.0, 1.75], [8.22, 5.11, 8.93], [10.24, 5.87, 8.13], [10.83, 1.93, 11.44], [5.48, 8.51, 5.78], [9.4, 12.02, 1.34], [5.87, 12.46, 4.38], [1.56, 4.86, 5.4], [11.45, 11.36, 4.14], [5.57, 12.32, 11.22], [4.05, 14.42, 13.78], [8.61, 10.58, 7.06], [2.32, 4.07, 3.28], [1.13, 2.22, 9.51], [3.91, 3.43, 8.11], [14.29, 8.45, 10.73], [0.69, 1.75, 0.04], [7.65, 1.23, 3.54], [0.99, 13.68, 12.04], [3.87, 2.52, 4.32], [12.5, 11.89, 11.1], [3.42, 9.98, 0.75], [14.27, 1.88, 5.36], [12.87, 4.4, 1.29], [5.39, 0.62, 6.03], [3.9, 14.33, 9.16], [9.33, 4.1, 2.23], [1.9, 10.18, 7.9], [4.05, 7.74, 4.04], [13.99, 4.04, 11.93], [10.45, 13.22, 3.0], [7.69, 11.61, 11.83], [3.31, 7.03, 7.63], [12.24, 2.99, 5.62], [7.09, 1.12, 12.12], [9.64, 1.34, 0.31], [7.61, 6.01, 11.23], [7.47, 7.31, 5.36], [11.25, 13.65, 7.38], [0.58, 7.94, 2.99], [12.99, 2.13, 0.71], [5.23, 8.73, 12.79], [2.02, 1.34, 1.99], [7.47, 3.55, 6.54], [0.15, 9.48, 13.9], [2.99, 6.82, 0.19], [10.48, 7.57, 1.96], [6.21, 8.91, 9.14]]}}, "density": {"method": "The volume that VASP's r²SCAN+rVV10 gave after the learned potential's quench.", "known_error": "It was about 4% under the measured density in 32 chalcogenide glasses and films.", "g_per_cm3": 4.84}, "thermal_conductivity": {"method": "Calculated by the harmonic theory of Allen and Feldman, in r²SCAN+rVV10 without spin, by our plane-wave PAW DFT code. That relaxed the cell's atoms again at its volume, to 0.003 eV/Å, and found its force constants by perturbation theory, at 300 eV and Γ. They were interpolated to 4×4×4 wavevectors. The long-ranged forces of the Born charges are left out in this cell, where the filled and empty levels at that k-point, which may be a defect's, lie within 0.5 eV, and the levels there are smeared by 0.05 eV. A mode's diffusivity sums its couplings to the others by the heat flux, and we gave that sum's delta function a Gaussian's standard deviation of 0.33 meV, which is four spacings of the lower half of the modes. The modes have Bose–Einstein statistics, and the structure is frozen at every temperature. Anharmonicity, the long free paths of sound waves, any electrons' heat and a film's interfaces are left out.", "known_error": "It usually reads low, and it failed its check on changes. For about 35 chalcogenide glasses and films at room temperature, it gave a median of about 0.75 of the measured value, and 0.6 to 1.15 for eight in ten. Most bulk selenides read about 0.7, as did Ge₂Sb₂Te₅, the best-measured film, while one laboratory's films and two Te-rich glasses mostly read high. It followed the changes among bulk Ge–Ga–Se glasses, but among like tellurides it did worse than assuming none. Other temperatures are unchecked, and many such glasses soften or crystallise below 600 K.", "at_300_k_w_per_m_k": 0.137, "along_x_y_and_z_at_300_k_w_per_m_k": [0.141, 0.137, 0.133], "by_temperature_w_per_m_k": {"100 K": 0.127, "150 K": 0.133, "200 K": 0.135, "250 K": 0.136, "300 K": 0.137, "400 K": 0.138, "500 K": 0.138, "600 K": 0.138}}, "notes_on_the_results": {"remarks": ["One melt gave no relaxation. The relaxation stalled."]}, "run_times": ["r²SCAN+rVV10 relaxation, perturbation theory and Allen–Feldman sums in our DFT code (100 atoms): 1,080 s on 16 vCPUs (AMD EPYC)."]}